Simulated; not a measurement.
{"formula": "Tm2Ge2O7", "space_group": "P4_12_12", "property": "effective masses", "method": {"name": "r²SCAN without spin–orbit coupling or phonons, as the bare bands' conductivity masses, averaged over each edge's carriers at 300 K", "program": "Our DFT code and BoltzTraP2 26.3.1"}, "notes": ["A carrier's mass is the harmonic mean over directions.", "The distance to the next band is the least at one k-point, among the states within 0.1 eV of the edge.", "Real 4f levels, which are left out, can lie within the gap, and then take the place of a band edge.", "The remaining notes are on the crystal's structure and ground state.", "A real form can lie above another if it is made at high pressure or temperature. DFT can also misrank two forms, as r²SCAN puts rutile above anatase, and hcp Co above bcc.", "Tm is calculated as trivalent, with its 4f electrons held in the core, so their moment and levels are left out. Its PAW file is pslibrary's, regenerated with an added f projector that was set by agreement with VASP.", "Tm's empty 4f level may really lie below the conduction band, and narrow the gap.", "The gap in r²SCAN is usually too narrow, unless a real 4f level lies inside it."], "caution": "Some of these results are doubtful; see the notes after them.", "structure": {"cell": {"a": 6.727, "c": 12.25}, "sites": [["Tm", "8b", 0.1271, 0.3555, 0.1144], ["Ge", "8b", 0.1009, 0.1502, 0.632], ["O", "4a", 0.8041, 0.8041, 0], ["O", "8b", 0.0356, 0.0783, 0.8714], ["O", "8b", 0.0651, 0.6623, 0.1793], ["O", "8b", 0.1432, 0.321, 0.2938]], "relaxed_in": "r²SCAN", "starting_structure": "a calculated one from the Materials Project"}, "values": {"electron_mass_mₑ": 0.44, "electron_masses_by_direction_mₑ": {"in the ab plane": 0.48, "along c": 0.38}, "electron_density_of_states_mass_mₑ": 0.44, "effective_density_of_conduction_states_at_300_K_per_cm3": 7.2e+18, "conduction_bottom_at": "Γ", "distance_to_the_next_conduction_band_eV": 1.12, "hole_mass_mₑ": 13, "hole_masses_by_direction_mₑ": {"in the ab plane": 30, "along c": 6.0}, "hole_density_of_states_mass_mₑ": 12, "effective_density_of_valence_states_at_300_K_per_cm3": 1e+21, "valence_top_at": "Γ", "distance_to_the_next_valence_band_eV": 0.0}, "ground_state": {"method": "r²SCAN", "program": "our DFT code", "energy_above_hull_meV_per_atom": 19, "magnetic_order_without_4f_moments": "none"}, "notes_on_the_results": {"notes": ["The remaining notes are on the crystal's structure and ground state.", "The crystal lies 19 meV per atom above another structure of this formula, one built by analogy with a form of Ho₂Ge₂O₇, in space group Fd-3m."], "on_the_method": {"known_error": "We have no test on bands as narrow as its holes', whose masses depend strongly on the functional, and whose real carriers often hop as small polarons."}}, "run_times": {"this_property": ["Our DFT code, r²SCAN single point with band energies, 6 runs (44 atoms, 16 k-points): from 21 s (bands at 18 k-points) to 3.4 min (bands at 320 k-points) on 16 vCPUs (AMD EPYC), summing to 9.2 min.", "BoltzTraP2, band interpolation and Boltzmann transport (44 atoms, 17 bands, 187 irreducible k-points): 8 s on 4 vCPUs (AMD EPYC).", "Together these used 2.4 vCPU-hours."]}}